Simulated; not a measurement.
{"formula": "WSe2", "space_group": "P6_3/mmc", "property": "the optical frequencies, with the atoms that move in each", "method": {"name": "lattice dynamics at Γ, starting from the crystal as relaxed in PBE+D3", "program": "our DFT code", "run_in": "PBE+D3", "as_run": ["Our DFT code calculated the vibrations at Γ by perturbation theory in PBE+D3, for the relaxed crystal."], "in_general": "The harmonic frequencies at the zone centre of the primitive cell are calculated in the ground state's own method and magnetic order, for a metal or an insulator. They leave out the longitudinal shift, anharmonicity and the rest of the zone, so they can't show that a crystal is stable. Against 15 or more crystals' measurements, r²SCAN's and HSE06's highest frequency was typically 2 or 3% off, more if soft. Our DFT code gives the force constants, or VASP the forces on displaced atoms, from which our own scripts take them. The scripts impose the crystal's symmetry and the acoustic sum rule, and find the modes."}, "notes": ["Our DFT code calculated the vibrations at Γ by perturbation theory in PBE+D3, for the relaxed crystal."], "values": {"lowest_optical_vibration_at_Γ_in_cm⁻¹": 26, "highest_vibration_at_Γ_without_the_longitudinal_shift_in_cm⁻¹": 306}, "structure": {"cell": {"a": 3.279, "c": 12.786}, "sites": [["W", "2c", "1/3", "2/3", 0.25], ["Se", "4f", "1/3", "2/3", 0.6183]], "relaxed_in": "PBE+D3", "starting_structure": "a measured one from the Crystallography Open Database"}, "notes_on_the_results": {"notes": ["Optical vibrations at Γ in cm⁻¹, each with the element that has the largest share of its kinetic energy: 26 (×2, 54% W), 45 (55% W), 171 (×2, 100% Se), 173 (×2, 100% Se), 243 (×2, 54% Se), 243 (×2, 54% Se), 245 (100% Se), 251 (100% Se), 302 (54% Se), 306 (55% Se). In a polar crystal these are the transverse frequencies.", "Each element's frequency in cm⁻¹, if one of its atoms moved in every primitive cell, all in step, with the other atoms held, as a root mean square over sites and directions: W 180 and Se 198. That leaves out the forces between an atom and its own copies, the nearest 3.3 Å away, so an atom that moved alone could be far faster. The root mean square of all the frequencies at Γ, with the three acoustic ones as zero, is 192 cm⁻¹."]}, "run_times": {"this_calculation": ["Our DFT code, PBE+D3 DFPT Γ-point phonons with their ground state (6 atoms, 192 k-points): 18 s on 4 vCPUs (AMD EPYC)."]}}